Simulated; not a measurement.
{"formula": "CaAg2(SeO3)2", "space_group": "C2/m", "property": "electric field gradients and quadrupole couplings", "method": {"name": "r²SCAN", "program": "dft", "known_error": "In our tests on 74 crystals, 83 quadrupole couplings of various elements lay typically 10% from the measured ones, and within 25% four times in five, though small ones can be far off."}, "notes": ["The gradients are for atoms at rest. Vzz is the tensor's principal value of largest size. A coupling is the size of eQVzz/h, for the isotope's tabulated quadrupole moment Q (Stone, IAEA, INDC(NDS)-0833, 2021). A site's number counts its element's sites in the structure's order.", "The remaining notes are on the crystal's structure and ground state.", "r²SCAN puts Cu's and Ag's filled d levels too high, so such a compound's gap is typically 0.8 to 1.5 eV too narrow, and can close."], "caution": "Some of these results are doubtful; see the notes after them.", "values": {"sites": {"Ag": {"Vzz_1e21_V_per_m2": -5.0, "asymmetry": 0.12}, "Ca": {"Vzz_1e21_V_per_m2": -2.86, "asymmetry": 0.91, "isotope": "43Ca", "quadrupole_coupling_size_MHz": 2.82, "highest_NQR_line_MHz": 0.551}, "Se": {"Vzz_1e21_V_per_m2": -32.9, "asymmetry": 0.11}, "O1": {"Vzz_1e21_V_per_m2": 14.7, "asymmetry": 0.07, "Vzz_axis": "towards a neighbouring Se", "isotope": "17O", "quadrupole_coupling_size_MHz": 9.12, "highest_NQR_line_MHz": 2.73}, "O2": {"Vzz_1e21_V_per_m2": 13.2, "asymmetry": 0.16, "Vzz_axis": "towards a neighbouring Se", "isotope": "17O", "quadrupole_coupling_size_MHz": 8.19, "highest_NQR_line_MHz": 2.45}}}, "structure": {"cell": {"a": 8.787, "b": 5.734, "c": 7.022, "beta": 116.57}, "sites": [["Ag", "4i", 0.1767, 0, 0.6019], ["Ca", "2a", 0, 0, 0], ["Se", "4i", 0.4219, 0, 0.2535], ["O", "4i", 0.2744, 0, 0.9989], ["O", "8j", 0.0565, 0.2702, 0.2784]], "relaxed_in": "r²SCAN", "starting_structure": "a calculated one from the Alexandria database"}, "ground_state": {"method": "r²SCAN", "program": "dft", "energy_above_hull_meV_per_atom": 78, "magnetic_order": "none"}, "notes_on_the_results": {"notes": ["By Löwdin's projections, O1's p orbital along the axis of Vzz holds 1.40 electrons, and the two across it 1.79 each on average; O2's p orbital along the axis of Vzz holds 1.41 electrons, and the two across it 1.79 each on average. These counts move charge from anions to cations, so they compare only between sites with like neighbours, and to about 0.03 electron. In our tests such counts followed large changes of a gradient, but not always those of about 10%.", "Where the asymmetry is near 1, Vzz's sign and axis say little."]}, "run_times": {"this_property": ["r²SCAN single point with electric field gradients (11 atoms, 245 k-points): 12 s on 4 vCPUs (AMD EPYC).", "r²SCAN single point (11 atoms, 245 k-points): 23 s on 4 vCPUs (AMD EPYC).", "Together these used 2.3 vCPU-minutes."]}}